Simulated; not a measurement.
{"formula": "C30H24N10O2", "space_group": "P-1", "property": "relaxed structure and formation energy", "method": {"name": "r²SCAN+rVV10", "program": "dft", "known_error": "On molecular and organic crystals with hydrogen in our tests, none with a Hubbard U, it put 14 formation energies 0.1 eV per atom below their measured enthalpies, and made volumes 5% too small, on average. Its competing phases and elements may have used any of our builds. Put on one zero, their energies agreed within 0.13 meV per atom in nine of ten, but about one magnetic run in fifty ended in another state."}, "notes": ["The hull is built from a list of measured and predicted phases of these elements, in the same method. Most of those were relaxed by a learned potential and then loosely by DFT, which in a few left the potential's cell as it was.", "The formation energy leaves out zero-point energy, which matters with so much hydrogen, and in our tests those of compounds rich in N–H bonds lay 0.06 to 0.19 eV per atom below their measured enthalpies.", "The cohesive energy is relative to free atoms, and not to free molecules.", "An organic compound can lie far above the hull and still keep, since its bonds change only over high barriers.", "The groups are judged by their atoms' distances, and leave out bonds to metals.", "A label such as C1 counts that element's sites, in the structure's order.", "The formation energy is relative to graphite, H₂ molecules, O₂ molecules and N₂ molecules.", "Our list of phases has no other structure of this formula, so none was compared.", "In a crystal of molecules, the gap in r²SCAN+rVV10 was typically 35 to 45% narrower than by G₀W₀ in our tests."], "values": {"formation_energy_eV_per_atom": -0.041, "energy_above_hull_meV_per_atom": 218, "cohesive_energy_eV_per_atom": 5.21, "band_gap_eV": 2.09, "gap_is_direct": false, "least_direct_gap_eV": 2.11, "density_g_per_cm3": 1.48, "volume_Å3_per_atom": 9.44, "magnetic_order": "none", "covalent_groups_of_non_metals_per_formula_unit": {"C6H6O2": 1, "C12H9N5": 2}, "dimensions_of_bonding": 0, "is_polar": false, "nearest_neighbours_Å": {"H–O": 1.0, "H–N": 1.03, "C–H": 1.08, "C–N": 1.33, "C–O": 1.36}, "neighbours": {"C1, C4, C5, C9, C10, C13, C14 and C15": "1 H at 1.08 to 1.09 Å and 2 C at 1.39 to 1.40 Å (C–C–C 118 to 121°)", "C2 and C12": "1 H at 1.09 Å, 1 N at 1.33 to 1.34 Å and 1 C at 1.39 Å (N–C–C 123 to 124°)", "C3": "1 O at 1.36 Å and 2 C at 1.40 Å", "C6 and C11": "1 N at 1.34 Å and 2 C at 1.39 to 1.46 Å", "C7 and C8": "2 N at 1.33 to 1.36 Å and 1 C at 1.45 to 1.46 Å", "H1, H3, H4, H6, H7, H8, H9, H10, H11 and H12": "1 C at 1.08 to 1.09 Å", "H2": "1 N at 1.03 Å, facing 1 N at 1.91 Å (N–H···N 157°)", "H5": "1 O at 1.00 Å, facing 1 N at 1.77 Å (O–H···N 168°)", "O": "1 H at 1.00 Å and 1 C at 1.36 Å", "N1": "1 H at 1.03 Å, 1 N at 1.34 Å and 1 C at 1.35 Å (N–N–C 110°)", "N2, N4 and N5": "2 C at 1.33 to 1.36 Å (103 to 118° apart)", "N3": "1 C at 1.33 Å and 1 N at 1.34 Å (C–N–N 103°)"}, "lowest_mixture_of_other_formulas": [{"formula": "C", "share_of_atoms": 0.417}, {"formula": "NH3", "space_group": "P2_13", "share_of_atoms": 0.303, "formation_energy_eV_per_atom": -0.365, "structure_is_from": "the Materials Project"}, {"formula": "NH4CH2O2N", "space_group": "Ibam", "share_of_atoms": 0.167, "formation_energy_eV_per_atom": -0.731, "structure_is_from": "the Materials Project"}, {"formula": "C3H6N6", "space_group": "P2_1/c", "share_of_atoms": 0.114, "formation_energy_eV_per_atom": -0.23}], "energy_above_that_mixture_meV_per_atom": 218}, "structure": {"cell": {"a": 7.059, "b": 7.511, "c": 12.942, "alpha": 104.75, "beta": 93.39, "gamma": 108.31}, "sites": [["C", "2i", 0.0179, 0.4038, 0.0765], ["C", "2i", 0.1234, 0.8965, 0.2723], ["C", "2i", 0.1634, 0.5657, 0.9462], ["C", "2i", 0.1795, 0.4678, 0.0228], ["C", "2i", 0.1979, 0.9545, 0.1847], ["C", "2i", 0.1934, 0.2142, 0.3739], ["C", "2i", 0.1921, 0.3514, 0.4757], ["C", "2i", 0.236, 0.6052, 0.6032], ["C", "2i", 0.2724, 0.1529, 0.194], ["C", "2i", 0.2699, 0.2854, 0.29], ["C", "2i", 0.2934, 0.812, 0.663], ["C", "2i", 0.3173, 0.0467, 0.8212], ["C", "2i", 0.362, 0.9536, 0.6094], ["C", "2i", 0.3837, 0.1976, 0.7739], ["C", "2i", 0.4104, 0.1491, 0.6661], ["H", "2i", 0.0301, 0.3285, 0.1364], ["H", "2i", 0.0301, 0.1634, 0.5666], ["H", "2i", 0.0627, 0.7421, 0.2671], ["H", "2i", 0.1969, 0.8449, 0.1118], ["H", "2i", 0.2915, 0.6991, 0.846], ["H", "2i", 0.3204, 0.4441, 0.0405], ["H", "2i", 0.3338, 0.2044, 0.1279], ["H", "2i", 0.299, 0.0784, 0.906], ["H", "2i", 0.3239, 0.4417, 0.3013], ["H", "2i", 0.3727, 0.9068, 0.5244], ["H", "2i", 0.4107, 0.3477, 0.82], ["H", "2i", 0.4659, 0.2609, 0.6255], ["O", "2i", 0.3265, 0.6327, 0.8982], ["N", "2i", 0.1081, 0.3003, 0.5595], ["N", "2i", 0.1199, 0.0221, 0.3656], ["N", "2i", 0.1351, 0.4604, 0.642], ["N", "2i", 0.2743, 0.5449, 0.5011], ["N", "2i", 0.2745, 0.8581, 0.7682]], "relaxed_in": "r²SCAN+rVV10", "before_relaxation": {"source": "a measured one from the Crystallography Open Database", "space_group": "P-1", "cell": {"a": 7.322, "b": 7.671, "c": 13.216, "alpha": 105.06, "beta": 92.14, "gamma": 110}, "sites": [["C", "2i", 0.0118, 0.4118, 0.0774], ["C", "2i", 0.1182, 0.9052, 0.2731], ["C", "2i", 0.1593, 0.5605, 0.9463], ["C", "2i", 0.1711, 0.4713, 0.0237], ["C", "2i", 0.1907, 0.964, 0.1875], ["C", "2i", 0.1921, 0.2181, 0.374], ["C", "2i", 0.1927, 0.3529, 0.4753], ["C", "2i", 0.2371, 0.6022, 0.6013], ["C", "2i", 0.2664, 0.1588, 0.1973], ["C", "2i", 0.267, 0.2889, 0.292], ["C", "2i", 0.296, 0.8078, 0.6615], ["C", "2i", 0.3273, 0.0368, 0.8182], ["C", "2i", 0.3605, 0.9488, 0.6102], ["C", "2i", 0.3896, 0.186, 0.7728], ["C", "2i", 0.4102, 0.1418, 0.6675], ["H", "2i", 0.0305, 0.3534, 0.1382], ["H", "2i", 0.045, 0.1659, 0.5583], ["H", "2i", 0.0683, 0.7561, 0.2598], ["H", "2i", 0.1932, 0.8566, 0.119], ["H", "2i", 0.2864, 0.6819, 0.8396], ["H", "2i", 0.3035, 0.4553, 0.0385], ["H", "2i", 0.3059, 0.2034, 0.1194], ["H", "2i", 0.31, 0.064, 0.898], ["H", "2i", 0.3267, 0.4502, 0.2988], ["H", "2i", 0.3693, 0.9086, 0.5206], ["H", "2i", 0.431, 0.3395, 0.8198], ["H", "2i", 0.4661, 0.2491, 0.6194], ["O", "2i", 0.321, 0.6202, 0.8968], ["N", "2i", 0.1126, 0.2998, 0.5575], ["N", "2i", 0.117, 0.0274, 0.3657], ["N", "2i", 0.1393, 0.459, 0.6402], ["N", "2i", 0.2731, 0.5446, 0.5006], ["N", "2i", 0.2809, 0.849, 0.7652]]}}, "measured": ["Measured at 120 K: a = 7.322 Å, b = 7.671 Å, c = 13.216 Å, α = 105.06°, β = 92.14° and γ = 110.00° (source paper unknown; COD 2006767). The relaxed volume is 6.7% smaller. In the measured cell, the relaxed fractional coordinates put every atom but H within 0.13 Å of its measured place, and every H within 0.23 Å. A measured place of H is often rough, above all where it was found with X-rays, which hardly see H and put it too near the atom that it is bonded to."], "notes_on_the_results": {"notes": ["DFT reaches this structure both by itself and after a learned potential has taken the relaxation's first steps. No distortion of lower symmetry was looked for, except any that an order of spins or orbitals brings, so the crystal may be unstable against one.", "Its volume ends 7% smaller than in the measured structure from which it began. The calculation leaves out thermal and zero-point expansion.", "The strongest bonds, judged by their lengths, form separate C₁₂H₉N₅ and C₆H₆O₂ groups, and the shortest contact between those is H–N at 1.77 Å. Between atoms other than H it is O–N at 2.76 Å.", "No moments survive from a start with parallel spins.", "The band gap is indirect, from the zone-boundary point k = (0.5, −0.5, 0) to Γ. The least direct gap lies at Γ. Here k is in the reciprocal axes of the conventional cell."]}, "run_times": {"relaxation_and_ground_state": ["The learned potential PET-MAD, first guess at the structure, which DFT may not use (66 atoms): 68 s on 4 vCPUs (AMD EPYC).", "r²SCAN+rVV10 single point, 2 runs (66 atoms, 18 k-points, spin-polarised): 15 to 19 s each on 16 vCPUs.", "r²SCAN+rVV10 relaxation, 5 runs (66 atoms): from 8 s (18 k-points, 2 steps) to 38 s (18 k-points, 15 steps) on 16 vCPUs, summing to 1.8 min.", "r²SCAN+rVV10 single point with band energies, 2 runs (66 atoms, 18 k-points): 19 s (bands at 29 k-points) and 24 s (bands at 95 k-points) on 16 vCPUs.", "Together these used 54 vCPU-minutes."]}}